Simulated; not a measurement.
{"series": "Responses to fields and strains: ZrO2 with 4 Ti on cation sites, in a cell of 32 formula units, as a (001) film", "what_changes": "the strain", "about": "These values are gathered from the members' own records, and the series may have further members that aren't given here. A pair of members is compared in the methods that have both. The methods disagree on it if two put it in opposite orders, each by more than any stated margin, and it's otherwise too close to tell if one is within that margin. Signs are counted likewise. A percentage is null where the mean size is within the margin. Agreement between methods doesn't show that they're right.", "quantities": [{"quantity": "the polar phase's static permittivity normal to the film", "methods_and_checks": ["DFT, for one domain at 0 K, from structures that the learned potential PET-MAD proposed. Each functional has its own relaxations. Against measurements, the static permittivity of stress-free cells in r²SCAN+rVV10 had errors of −31 to +145% (8 values) in HfO2 and its alloys and −11 to +27% (6 values) in ZrO2 and its alloys."], "members": [{"member": "-2%", "r²SCAN+rVV10": 30.3, "r²SCAN": 33.4, "PBEsol": 30.3, "LDA": 27.6}, {"member": "0%", "r²SCAN+rVV10": 36.3, "r²SCAN": 37.7, "PBEsol": 35.9, "LDA": 30.2}, {"member": "2%", "note": "In r²SCAN+rVV10 the polar cell lies 25% of the way from the pure phase to the tetragonal phase, so its piezoelectric constants can be far from an undistorted one's.", "r²SCAN+rVV10": 48.6, "PBEsol": 51.8, "LDA": 34.5}], "agreement": {"margin": 0.3, "all methods": {"on_each_member's_sign": {"agree": 3, "disagree": 0}, "on_each_pair's_order": {"agree": 3, "disagree": 0}}, "PBEsol against r²SCAN+rVV10": {"on_each_member's_sign": {"agree": 3, "disagree": 0}, "on_each_pair's_order": {"agree": 3, "disagree": 0}, "mean_difference": 0.933, "mean_absolute_difference_as_percent_of_the_mean_size": 3.1, "mean_absolute_difference_in_changes_between_members_as_percent_of_their_mean_size": 19.7}, "LDA against r²SCAN+rVV10": {"on_each_member's_sign": {"agree": 3, "disagree": 0}, "on_each_pair's_order": {"agree": 3, "disagree": 0}, "mean_difference": -7.63, "mean_absolute_difference_as_percent_of_the_mean_size": 19.9, "mean_absolute_difference_in_changes_between_members_as_percent_of_their_mean_size": 62.3}, "r²SCAN against r²SCAN+rVV10": {"on_each_member's_sign": {"agree": 2, "disagree": 0}, "on_each_pair's_order": {"agree": 1, "disagree": 0}, "mean_difference": 2.25, "mean_absolute_difference_as_percent_of_the_mean_size": 6.8, "mean_absolute_difference_in_changes_between_members_as_percent_of_their_mean_size": 28.3}}}, {"quantity": "the polar phase's e33, in C/m²", "methods_and_checks": ["DFT, for one domain at 0 K, from structures that the learned potential PET-MAD proposed. Each functional has its own relaxations. Signs are for an axis along the polarisation, as counted from the fluorite structure. This quantity wasn't checked against measurements in HfO2 or ZrO2."], "members": [{"member": "-2%", "r²SCAN+rVV10": -1.15, "r²SCAN": -1.44, "PBEsol": -0.97, "LDA": -1.15}, {"member": "0%", "r²SCAN+rVV10": -2.87, "r²SCAN": -2.3, "PBEsol": -2.56, "LDA": -2.22}, {"member": "2%", "note": "In r²SCAN+rVV10 the polar cell lies 25% of the way from the pure phase to the tetragonal phase, so its piezoelectric constants can be far from an undistorted one's.", "r²SCAN+rVV10": -3.74, "PBEsol": -4.0, "LDA": -2.69}], "agreement": {"margin": 0.015, "all methods": {"on_each_member's_sign": {"agree": 3, "disagree": 0}, "on_each_pair's_order": {"agree": 3, "disagree": 0}}, "PBEsol against r²SCAN+rVV10": {"on_each_member's_sign": {"agree": 3, "disagree": 0}, "on_each_pair's_order": {"agree": 3, "disagree": 0}, "mean_difference": 0.0767, "mean_absolute_difference_as_percent_of_the_mean_size": 9.7, "mean_absolute_difference_in_changes_between_members_as_percent_of_their_mean_size": 22.0}, "LDA against r²SCAN+rVV10": {"on_each_member's_sign": {"agree": 3, "disagree": 0}, "on_each_pair's_order": {"agree": 3, "disagree": 0}, "mean_difference": 0.567, "mean_absolute_difference_as_percent_of_the_mean_size": 21.9, "mean_absolute_difference_in_changes_between_members_as_percent_of_their_mean_size": 40.5}, "r²SCAN against r²SCAN+rVV10": {"on_each_member's_sign": {"agree": 2, "disagree": 0}, "on_each_pair's_order": {"agree": 1, "disagree": 0}, "mean_difference": 0.14, "mean_absolute_difference_as_percent_of_the_mean_size": 21.4, "mean_absolute_difference_in_changes_between_members_as_percent_of_their_mean_size": 50.0}}}, {"quantity": "the polar phase's d33 with its plane clamped, in pm/V", "methods_and_checks": ["DFT, for one domain at 0 K, from structures that the learned potential PET-MAD proposed. Each functional has its own relaxations. Signs are for an axis along the polarisation, as counted from the fluorite structure. This quantity wasn't checked against measurements in HfO2 or ZrO2."], "members": [{"member": "-2%", "r²SCAN+rVV10": -2.98, "r²SCAN": -3.91, "PBEsol": -2.54, "LDA": -2.85}, {"member": "0%", "r²SCAN+rVV10": -8.81, "r²SCAN": -6.45, "PBEsol": -8.09, "LDA": -6.28}, {"member": "2%", "note": "In r²SCAN+rVV10 the polar cell lies 25% of the way from the pure phase to the tetragonal phase, so its piezoelectric constants can be far from an undistorted one's. The polar phase's softest strain has a modulus of 20 GPa in r²SCAN+rVV10, 15 GPa in PBEsol and 50 GPa in LDA, so the constants d that involve it are uncertain.", "r²SCAN+rVV10": -11.31, "PBEsol": -13.04, "LDA": -8.22}], "agreement": {"margin": 0.05, "all methods": {"on_each_member's_sign": {"agree": 3, "disagree": 0}, "on_each_pair's_order": {"agree": 3, "disagree": 0}}, "PBEsol against r²SCAN+rVV10": {"on_each_member's_sign": {"agree": 3, "disagree": 0}, "on_each_pair's_order": {"agree": 3, "disagree": 0}, "mean_difference": -0.19, "mean_absolute_difference_as_percent_of_the_mean_size": 12.5, "mean_absolute_difference_in_changes_between_members_as_percent_of_their_mean_size": 29.4}, "LDA against r²SCAN+rVV10": {"on_each_member's_sign": {"agree": 3, "disagree": 0}, "on_each_pair's_order": {"agree": 3, "disagree": 0}, "mean_difference": 1.92, "mean_absolute_difference_as_percent_of_the_mean_size": 24.9, "mean_absolute_difference_in_changes_between_members_as_percent_of_their_mean_size": 35.5}, "r²SCAN against r²SCAN+rVV10": {"on_each_member's_sign": {"agree": 2, "disagree": 0}, "on_each_pair's_order": {"agree": 1, "disagree": 0}, "mean_difference": 0.715, "mean_absolute_difference_as_percent_of_the_mean_size": 27.9, "mean_absolute_difference_in_changes_between_members_as_percent_of_their_mean_size": 56.4}}}, {"quantity": "the tetragonal phase's static permittivity normal to the film, with its fourfold axis in the film's plane", "methods_and_checks": ["DFT, for one domain at 0 K, from structures that the learned potential PET-MAD proposed. Each functional has its own relaxations. Against measurements, the static permittivity of stress-free cells in r²SCAN+rVV10 had errors of −31 to +145% (8 values) in HfO2 and its alloys and −11 to +27% (6 values) in ZrO2 and its alloys."], "members": [{"member": "-2%", "note": "In r²SCAN the tetragonal cell has distorted with the cell's own period, and only 79% of the Hf and Zr that could have eight bonds keep them. That can halve its permittivity. The other methods are in a less distorted form.", "r²SCAN+rVV10": 66.2, "r²SCAN": 67.4, "PBEsol": 74.7, "LDA": 51.0}, {"member": "0%", "note": "In r²SCAN+rVV10, r²SCAN and PBEsol the tetragonal cell has distorted with the cell's own period, and only 54 to 79% of the Hf and Zr that could have eight bonds keep them. That can halve its permittivity. The tetragonal phase's ions don't respond linearly to fields of ±1 MV/cm in r²SCAN+rVV10, so its linear values may hold only for much smaller ones.", "r²SCAN+rVV10": 65.8, "r²SCAN": 58.4, "PBEsol": 55.3, "LDA": 70.1}, {"member": "2%", "note": "In every method the tetragonal cell has distorted with the cell's own period, and only 36 to 39% of the Hf and Zr that could have eight bonds keep them. That can halve its permittivity.", "r²SCAN+rVV10": 45.0, "PBEsol": 45.0, "LDA": 43.9}], "agreement": {"margin": 0.6, "all methods": {"on_each_member's_sign": {"agree": 3, "disagree": 0}, "on_each_pair's_order": {"agree": 2, "disagree": 1}}, "PBEsol against r²SCAN+rVV10": {"on_each_member's_sign": {"agree": 3, "disagree": 0}, "on_each_pair's_order": {"agree": 2, "disagree": 0, "too_close_to_tell": 1}, "mean_difference": -0.667, "mean_absolute_difference_as_percent_of_the_mean_size": 10.7, "mean_absolute_difference_in_changes_between_members_as_percent_of_their_mean_size": 89.6}, "LDA against r²SCAN+rVV10": {"on_each_member's_sign": {"agree": 3, "disagree": 0}, "on_each_pair's_order": {"agree": 2, "disagree": 0, "too_close_to_tell": 1}, "mean_difference": -4.0, "mean_absolute_difference_as_percent_of_the_mean_size": 11.6, "mean_absolute_difference_in_changes_between_members_as_percent_of_their_mean_size": 92.0}, "r²SCAN against r²SCAN+rVV10": {"on_each_member's_sign": {"agree": 2, "disagree": 0}, "on_each_pair's_order": {"agree": 0, "disagree": 0, "too_close_to_tell": 1}, "mean_difference": -3.1, "mean_absolute_difference_as_percent_of_the_mean_size": 6.5, "mean_absolute_difference_in_changes_between_members_as_percent_of_their_mean_size": null}}}, {"quantity": "the monoclinic phase's static permittivity normal to the film, with its long axis (when stress-free) along the film's normal and its twofold axis in the film's plane", "methods_and_checks": ["DFT, for one domain at 0 K, from structures that the learned potential PET-MAD proposed. Each functional has its own relaxations. Against measurements, the static permittivity of stress-free cells in r²SCAN+rVV10 had errors of −31 to +145% (8 values) in HfO2 and its alloys and −11 to +27% (6 values) in ZrO2 and its alloys."], "members": [{"member": "-2%", "r²SCAN+rVV10": 17.2, "r²SCAN": 17.5, "PBEsol": 17.5, "LDA": 16.6}, {"member": "0%", "r²SCAN+rVV10": 17.9, "r²SCAN": 18.3, "PBEsol": 18.3, "LDA": 17.2}], "agreement": {"margin": 0.2, "all methods": {"on_each_member's_sign": {"agree": 2, "disagree": 0}, "on_each_pair's_order": {"agree": 1, "disagree": 0}}, "r²SCAN against r²SCAN+rVV10": {"on_each_member's_sign": {"agree": 2, "disagree": 0}, "on_each_pair's_order": {"agree": 1, "disagree": 0}, "mean_difference": 0.35, "mean_absolute_difference_as_percent_of_the_mean_size": 2.0, "mean_absolute_difference_in_changes_between_members_as_percent_of_their_mean_size": 14.3}, "PBEsol against r²SCAN+rVV10": {"on_each_member's_sign": {"agree": 2, "disagree": 0}, "on_each_pair's_order": {"agree": 1, "disagree": 0}, "mean_difference": 0.35, "mean_absolute_difference_as_percent_of_the_mean_size": 2.0, "mean_absolute_difference_in_changes_between_members_as_percent_of_their_mean_size": 14.3}, "LDA against r²SCAN+rVV10": {"on_each_member's_sign": {"agree": 2, "disagree": 0}, "on_each_pair's_order": {"agree": 1, "disagree": 0}, "mean_difference": -0.65, "mean_absolute_difference_as_percent_of_the_mean_size": 3.7, "mean_absolute_difference_in_changes_between_members_as_percent_of_their_mean_size": 14.3}}}]}